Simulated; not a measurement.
{"formula": "C10H12Cl2O4", "space_group": "P2_1/c", "property": "Bader charges", "method": {"name": "r²SCAN+rVV10, with Bader's analysis of the density", "program": "our DFT code", "known_error": "In our tests on over 100 crystals, our DFT code's and VASP's mean charges of an element differed by 0.01 e in the median, and by about 0.3 e at most, in perchlorates, where our DFT code's match a calculation with all the electrons."}, "notes": ["Sites are numbered by element in the order of the structure's list, and are given only where an element's atoms differ by 0.05 e or more.", "A Bader charge is not an oxidation state: in a salt it's usually smaller, and in an alloy it also counts how the atoms share the space.", "Our own script averages the atoms' charges, and gives any maximum of the density on a bond between two like atoms of a non-metal or metalloid to those atoms.", "The remaining notes are on the crystal's structure and ground state.", "In a crystal of molecules, the gap in r²SCAN+rVV10 was typically 35 to 45% narrower than by G₀W₀ in our tests."], "structure": {"cell": {"a": 13.525, "b": 5.362, "c": 7.751, "beta": 98.11}, "sites": [["C", "4e", 0.0134, 0.1179, 0.0415], ["C", "4e", 0.0917, 0.1602, 0.1665], ["C", "4e", 0.1648, 0.5269, 0.7408], ["C", "4e", 0.3105, 0.5854, 0.942], ["C", "4e", 0.3589, 0.0279, 0.6089], ["H", "4e", 0.0344, 0.7747, 0.5014], ["H", "4e", 0.1048, 0.1526, 0.7173], ["H", "4e", 0.2786, 0.7655, 0.9692], ["H", "4e", 0.3055, 0.0708, 0.6971], ["H", "4e", 0.3638, 0.6111, 0.8502], ["H", "4e", 0.4169, 0.5955, 0.172], ["O", "4e", 0.1679, 0.7463, 0.7013], ["O", "4e", 0.2323, 0.0782, 0.3642], ["Cl", "4e", 0.4212, 0.1833, 0.0708]], "relaxed_in": "r²SCAN+rVV10", "starting_structure": "a measured one from the Crystallography Open Database"}, "values": {"mean_charges_e": {"C": 0.42, "H": 0.1, "O": -1.18, "Cl": -0.32}, "charges_of_unlike_sites_e": {"C1": -0.02, "C2": -0.04, "C3": 1.59, "C4": 0.46, "C5": 0.1, "H1": 0.1, "H2": 0.11, "H3": 0.1, "H4": 0.11, "H5": 0.06, "H6": 0.09, "O1": -1.23, "O2": -1.13}, "mean_basin_volumes_Å3": {"C": 8.9, "H": 5.7, "O": 15.6, "Cl": 28.8}}, "ground_state": {"method": "r²SCAN+rVV10", "program": "our DFT code", "energy_above_hull_meV_per_atom": 247, "magnetic_order": "none"}, "notes_on_the_results": {"notes": ["The remaining notes are on the crystal's structure and ground state.", "Its volume ends 7% smaller than in the measured structure from which it began. The calculation leaves out thermal and zero-point expansion."]}, "run_times": {"this_property": ["Our DFT code, r²SCAN+rVV10 single point with Bader charges (56 atoms, 80 k-points): 21 s on 16 vCPUs (AMD EPYC)."]}}